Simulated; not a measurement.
{"formula": "Eu2Mg3H10", "space_group": "C2/m", "property": "Mössbauer parameters", "of": {"nucleus": "151Eu"}, "method": {"name": "r²SCAN", "program": "dft", "known_error": "In our tests its isomer shifts missed 26 measured ones by 1.3 mm/s on average, of a range of 14."}, "notes": ["The parameters are for atoms at rest. Velocities are for the γ ray of 21.54 keV. The coupling is eQVzz, for the ground level's tabulated quadrupole moment Q of +903 mb (Stone, IAEA, INDC(NDS)-0833, 2021). A site's number counts its element's sites in the structure's order.", "The isomer shift is against EuF₃, from the density at the nucleus by a straight line that is fitted to the measured shifts of 26 sites. It spreads the shifts of Eu(II) about half as widely again as they are measured. For Eu(III) it has held only in oxides and a fluoride. Beside Cl and Br, r²SCAN left that ion partly divalent, and its shift 4 mm/s too low. We haven't compared this nucleus's calculated couplings with measured ones.", "Spin–orbit coupling is left out, which can move the gradients at and beside Eu. In our tests it moved some heavy elements' by next to nothing, and Bi's in Bi₂Se₃ by over half.", "The gradients are those of the magnetic state, whose order, uneven filling of the orbitals or slight distortion can give a site a gradient or an asymmetry that the structure's symmetry forbids.", "The remaining notes are on the crystal's structure and ground state.", "The measured crystal that matches it was made under high pressure, and may be only metastable at normal pressure.", "r²SCAN can make the volume of a compound of divalent Eu 5% too small.", "r²SCAN puts europium's filled 4f states too high, so the real gap may be much wider than r²SCAN's.", "r²SCAN can choose the wrong magnetic order, or give one to a crystal that really has none."], "structure": {"cell": {"a": 17.378, "b": 5.62, "c": 7.246, "beta": 110.93}, "sites": [["Eu", "4i", 0.1165, 0, 0.722], ["Eu", "4i", 0.2231, 0, 0.3186], ["Mg", "4g", 0, 0.2415, 0], ["Mg", "4i", 0.3245, 0, 0.9755], ["Mg", "4i", 0.4248, 0, 0.5524], ["H", "4e", 0.25, 0.25, 0], ["H", "4h", 0, 0.2642, 0.5], ["H", "4i", 0.0118, 0, 0.1919], ["H", "4i", 0.2598, 0, 0.7019], ["H", "4i", 0.3638, 0, 0.2579], ["H", "4i", 0.4808, 0, 0.823], ["H", "8j", 0.1151, 0.2244, 0.0337], ["H", "8j", 0.1542, 0.2526, 0.4817]], "relaxed_in": "r²SCAN", "starting_structure": "a calculated one from the Materials Project"}, "values": {"sites": {"Eu1": {"isomer_shift_mm_per_s": -13.2, "quadrupole_coupling_mm_per_s": -12.58, "Vzz_1e21_V_per_m2": -10.0, "asymmetry": 0.19, "Vzz_axis": "at 41° to its shortest bond (to H)"}, "Eu2": {"isomer_shift_mm_per_s": -12.7, "quadrupole_coupling_mm_per_s": -2.64, "Vzz_1e21_V_per_m2": -2.1, "asymmetry": 0.23, "Vzz_axis": "at 59° to its shortest bond (to H)"}}, "mean_isomer_shift_mm_per_s": -12.9}, "ground_state": {"method": "r²SCAN", "program": "dft", "energy_above_hull_meV_per_atom": 14, "magnetic_order": "ferromagnetic"}, "notes_on_the_results": {"notes": ["No hyperfine field is given, since in our tests at Eu and Gd its contact part was 3 to 8 times the whole measured field."]}, "run_times": {"this_property": ["r²SCAN single point with electric field gradients (30 atoms, 128 k-points, spin-polarised): 49 s on 16 vCPUs (AMD EPYC)."]}}